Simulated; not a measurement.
{"formula": "UHBr2", "space_group": "R3m", "property": "magnetic ground state among collinear orders", "method": {"name": "r²SCAN+rVV10", "program": "dft", "known_error": "On compounds of Ce, Yb and the actinides in our tests, it told rightly whether a magnet has a net moment or is an antiferromagnet in 29 of 41, and gave moments to 30 of 43 that have no magnetic order. Its competing phases and elements may have used any of our builds. Put on one zero, their energies agreed within 0.13 meV per atom in nine of ten, but about one magnetic run in fifty ended in another state."}, "notes": ["The moments are spins alone, and a site's is that within a sphere whose radius is about 0.4 of its atom's shortest bond.", "The values with spin–orbit coupling rest on a further run, with no atom moved and the spins started along c. All the others leave it out. A small change in an actinide's spin doesn't show that the coupling matters little.", "A partly filled 5f shell has several states in r²SCAN, and a calculation can end in one that is up to 0.1 eV per atom above the lowest, with another gap and another ranking of the magnetic orders.", "The moments on uranium are the spins alone, without the orbital moment, which opposes the spin and is usually as large or larger. The real moments on uranium, and their order, may be quite different, or they may vanish.", "The fillings of the 5f orbitals in these states weren't compared, so some of the difference between them may not be a coupling of the spins.", "r²SCAN puts the filled 5f levels of uranium too high and the empty ones too low, so the real gap may be much wider than r²SCAN's, as it was by 1.5 to 2 eV in our tests of three dioxides.", "With spin–orbit coupling a gap in r²SCAN+rVV10 is usually too narrow, so it needn't be nearer the real one than the gap without."], "caution": "Some of these results are doubtful; see the notes after them.", "values": {"magnetic_order": "antiferromagnetic", "net_moment_μB_per_formula_unit": 0.0, "site_moments_μB": {"U": [2.31, -2.31]}, "with_spin_orbit": {"sizes_of_spin_moments_μB": {"U": 2.19}}, "without_it_on_the_same_k_points": {"sizes_of_spin_moments_μB": {"U": 2.31}}}, "structure": {"cell": {"a": 3.973, "c": 21.107}, "sites": [["U", "3a", 0, 0, 0], ["H", "3a", 0, 0, 0.3334], ["Br", "3a", 0, 0, 0.5737], ["Br", "3a", 0, 0, 0.7596]], "relaxed_in": "r²SCAN+rVV10", "starting_structure": "a calculated one from the Alexandria database"}, "ground_state": {"method": "r²SCAN+rVV10", "program": "dft", "energy_above_hull_meV_per_atom": 0}, "notes_on_the_results": {"notes": ["By their coarse meshes of k-points, the list's energies can be several meV off.", "Spins are opposed in 2/3 of the U–U pairs at 3.97 Å. The spins form (110) layers 2.0 Å apart, two up and two down.", "This is the lowest state found from ten collinear starts. The list's distances and energies, per U, are from rougher runs with fewer k-points, on the structure relaxed from parallel spins. With the two compared states relaxed and with the full k-points, this state lies 23 meV per U below parallel spins. The list leaves out further states, from +0.3 up.", "In its magnetic order, a distortion shifts atoms by up to 0.02 Å, which is averaged out in the structure that is given."]}}